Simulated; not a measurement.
{"formula": "Ti2V2Ga3", "space_group": "Cmmm", "property": "electric field gradients and quadrupole couplings", "method": {"name": "r²SCAN", "program": "dft", "known_error": "In our tests on 74 crystals, none a known magnet or with a U, 83 quadrupole couplings lay typically 10% from the measured ones, but small ones can be far off, and in four salts with nearly degenerate d orbitals Fe's Mössbauer splittings were mostly 1.6 to 3 times too large."}, "notes": ["The gradients are for atoms at rest. Vzz is the tensor's principal value of largest size. A coupling is the size of eQVzz/h, for the isotope's tabulated quadrupole moment Q (Stone, IAEA, INDC(NDS)-0833, 2021). A site's number counts its element's sites in the structure's order.", "The gradients are those of the magnetic state, whose order, uneven filling of the orbitals or slight distortion can give a site a gradient or an asymmetry that the structure's symmetry forbids. Where it makes a site's atoms differ, the largest is given. An NQR line leaves out the hyperfine field of that order, which would split it."], "caution": "Some of these results are doubtful; see the notes after them.", "structure": {"cell": {"a": 4.158, "b": 18.566, "c": 2.661}, "sites": [["Ti", "4i", 0, 0.0733, 0], ["V", "4i", 0, 0.2139, 0], ["Ga", "2c", 0.5, 0, 0.5], ["Ga", "4j", 0, 0.3457, 0.5]], "relaxed_in": "r²SCAN", "starting_structure": "a calculated one from the Alexandria database"}, "values": {"sites": {"Ti": {"Vzz_1e21_V_per_m2": 2.91, "asymmetry": 0.4, "isotope": "49Ti", "quadrupole_coupling_size_MHz": 17.4, "highest_NQR_line_MHz": 3.66}, "V": {"Vzz_1e21_V_per_m2": -1.39, "asymmetry": 0.84, "isotope": "51V", "quadrupole_coupling_size_MHz": 1.74, "highest_NQR_line_MHz": 0.346}, "Ga1": {"Vzz_1e21_V_per_m2": -9.42, "asymmetry": 0.36, "Vzz_axis": "along a", "isotope": "69Ga", "quadrupole_coupling_size_MHz": 39.0, "highest_NQR_line_MHz": 19.9}, "Ga2": {"Vzz_1e21_V_per_m2": -6.59, "asymmetry": 0.58, "Vzz_axis": "along a", "isotope": "69Ga", "quadrupole_coupling_size_MHz": 27.3, "highest_NQR_line_MHz": 14.4}}}, "ground_state": {"method": "r²SCAN", "program": "dft", "energy_above_hull_meV_per_atom": 96, "magnetic_order": "ferromagnetic", "kind_of_order_is_decided_in_this_method": false}, "notes_on_the_results": {"notes": ["By Löwdin's projections, Ga1's p orbital along the axis of Vzz holds 1.03 electrons, and the two across it 0.75 each on average; Ga2's p orbital along the axis of Vzz holds 1.00 electrons, and the two across it 0.80 each on average. These counts move charge from anions to cations, so they compare only between sites with like neighbours, and to about 0.03 electron. In our tests such counts followed large changes of a gradient, but not always those of about 10%.", "At Ti and V, a coarser mesh of k-points may change the gradient by up to a quarter, or by 0.04 × 10²¹ V/m² where it is small.", "Where the asymmetry is near 1, Vzz's sign and axis say little.", "The remaining notes are on the crystal's structure and ground state.", "The magnetic order is undecided, since the lowest states are too close to rank with confidence. DFT often gives a metal weak moments that the real one lacks, so this one's may not be real."]}, "run_times": {"this_property": ["r²SCAN single point with electric field gradients, 2 runs (7 atoms, spin-polarised): 70 s (1,800 k-points) and 2.2 min (3,960 k-points) on 16 vCPUs (AMD EPYC).", "r²SCAN single point (7 atoms, 864 k-points, spin-polarised): 39 s on 16 vCPUs (AMD EPYC).", "Together these used 64 vCPU-minutes."]}}